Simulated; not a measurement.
{"formula": "TiPd6Al5", "space_group": "Immm", "property": "electric field gradients and quadrupole couplings", "method": {"name": "r²SCAN", "program": "our DFT code", "known_error": "In our tests on 74 crystals, 83 quadrupole couplings of various elements lay typically 10% from the measured ones, and within 25% four times in five, though small ones can be far off."}, "notes": ["The gradients are for atoms at rest. Vzz is the tensor's principal value of largest size. A coupling is the size of eQVzz/h, for the isotope's tabulated quadrupole moment Q (Stone, IAEA, INDC(NDS)-0833, 2021). A site's number counts its element's sites in the structure's order."], "caution": "Some of these results are doubtful; see the notes after them.", "structure": {"cell": {"a": 4.343, "b": 6.14, "c": 13.033}, "sites": [["Ti", "2a", 0, 0, 0], ["Pd", "4h", 0, 0.2489, 0.5], ["Pd", "8l", 0, 0.2519, 0.1676], ["Al", "2d", 0.5, 0, 0.5], ["Al", "4i", 0, 0, 0.3332], ["Al", "4j", 0.5, 0, 0.1652]], "relaxed_in": "r²SCAN", "starting_structure": "a calculated one from the Alexandria database"}, "values": {"sites": {"Ti": {"Vzz_1e21_V_per_m2": 0.91, "asymmetry": 0.29, "isotope": "49Ti", "quadrupole_coupling_size_MHz": 5.41, "highest_NQR_line_MHz": 1.15}, "Pd1": {"Vzz_1e21_V_per_m2": -1.45, "asymmetry": 0.61, "isotope": "105Pd", "quadrupole_coupling_size_MHz": 23.1, "highest_NQR_line_MHz": 6.53}, "Pd2": {"Vzz_1e21_V_per_m2": 0.87, "asymmetry": 0.19, "isotope": "105Pd", "quadrupole_coupling_size_MHz": 13.9, "highest_NQR_line_MHz": 4.15}, "Al1": {"Vzz_1e21_V_per_m2": -1.86, "asymmetry": 0.15, "Vzz_axis": "along b", "isotope": "27Al", "quadrupole_coupling_size_MHz": 6.59, "highest_NQR_line_MHz": 1.97}, "Al2": {"Vzz_1e21_V_per_m2": -0.14, "asymmetry": 0.74, "Vzz_axis": "along a", "isotope": "27Al", "quadrupole_coupling_size_MHz": 0.492, "highest_NQR_line_MHz": 0.136}, "Al3": {"Vzz_1e21_V_per_m2": 0.75, "asymmetry": 0.69, "Vzz_axis": "along b", "isotope": "27Al", "quadrupole_coupling_size_MHz": 2.65, "highest_NQR_line_MHz": 0.739}}}, "ground_state": {"method": "r²SCAN", "program": "our DFT code", "energy_above_hull_meV_per_atom": 44, "magnetic_order": "none"}, "notes_on_the_results": {"notes": ["At Al2, a coarser mesh of k-points changes the gradient by 10%.", "By Löwdin's projections, Al1's p orbital along the axis of Vzz holds 0.96 electrons, and the two across it 0.74 each on average; Al2's p orbital along the axis of Vzz holds 0.76 electrons, and the two across it 0.75 each on average; Al3's p orbital along the axis of Vzz holds 0.74 electrons, and the two across it 0.83 each on average. These counts move charge from anions to cations, so they compare only between sites with like neighbours, and to about 0.03 electron. In our tests such counts followed large changes of a gradient, but not always those of about 10%.", "The gradient at Pd1 and Pd2 is what is left of large parts that cancel. In our repeats of gradients over 0.3 × 10²¹ V/m² that passed our other checks, our DFT code's and VASP's sizes differed by over a quarter at 3 of 36 sites of Pd and 12 of 55 of Pt.", "At Ti, Pd1 and Pd2, a coarser mesh of k-points may change the gradient by up to a quarter, or by 0.04 × 10²¹ V/m² where it is small."]}, "run_times": {"this_property": ["Our DFT code, r²SCAN single point with electric field gradients, 2 runs (12 atoms): 8 s (540 k-points) and 13 s (1,125 k-points) on 16 vCPUs (AMD EPYC).", "Our DFT code, r²SCAN single point (12 atoms, 540 k-points): 12 s on 16 vCPUs (AMD EPYC).", "Together these used 8.8 vCPU-minutes."]}}